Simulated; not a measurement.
{"formula": "MgZr2Cu2", "space_group": "P4/mbm", "property": "orbital make-up of the electronic states", "method": {"name": "r²SCAN, with Löwdin's projections of the states", "program": "our DFT code", "known_error": "In our tests on 61 crystals, our DFT code and VASP agreed within 0.05 eV on a centre and 1 point on a share nine times in ten, but another choice of orbitals often changes a share by 10 to 60% of itself, and typically moves a centre by 0.1 eV, or by 0.3 for an early metal's d and 0.7 for a metal's p."}, "notes": ["Our DFT code projects the states on free atoms' orbitals, made orthogonal by Löwdin's method, and our own script averages over energy, so counts and shares are approximate.", "A shell's centre is the mean energy of the middle 80% of its filled states, over all its element's atoms, and its marks are the means around their 10% and 90% points. Its count includes its share of the bonds, so a formally empty shell has one too.", "Energies are from the Fermi level, and states are counted down to −12 eV, or −17 for Zr 4d. A shell may have gaps between its marks, so its centre is a mean and needn't be a level. Weight in a distant band can pull a mark far out, and the centre too.", "Densities of states are of both spins, and are converged to about 5%, except beside narrow peaks and in dips. Those at the Fermi level are averaged over about 0.1 eV, so beside a steep edge they take in its tail.", "The rest of the states lies in shells that aren't named, such as most elements' outer s, or in no orbital, as between the atoms. Most metals' empty p shells aren't projected on, so their neighbours' counts and shares take in part of that weight."], "caution": "The crystal's structure or ground state is in some doubt; see the notes after the results.", "structure": {"cell": {"a": 7.35, "c": 3.343}, "sites": [["Mg", "2a", 0, 0, 0], ["Zr", "4h", 0.1709, 0.6709, 0.5], ["Cu", "4g", 0.3766, 0.8766, 0]], "relaxed_in": "r²SCAN", "starting_structure": "a calculated one from the Alexandria database"}, "values": {"filled_shells": {"Zr 4d": {"electrons_per_atom": 3.4, "centre_eV": -1.8, "lower_mark_eV": -4.3, "upper_mark_eV": -0.2}, "Cu 3d": {"electrons_per_atom": 9.6, "centre_eV": -3.63, "lower_mark_eV": -4.2, "upper_mark_eV": -2.9}}, "states_at_the_fermi_level_per_eV_per_atom": 0.76, "mean_states_per_eV_per_atom_in_ranges_from_the_fermi_level": {"−1.5 to 0 eV": 0.74, "−0.3 to 0 eV": 0.88, "0 to 0.3 eV": 0.62, "0 to 1.5 eV": 0.64}, "shares_at_the_fermi_level_percent": {"Zr 4d": 65, "Cu 3d": 8, "the rest": 27}, "states_at_the_fermi_level_per_eV_per_atom_of_its_element": {"Zr 4d": 1.24, "Cu 3d": 0.15}}, "ground_state": {"method": "r²SCAN", "program": "our DFT code", "energy_above_hull_meV_per_atom": 16, "magnetic_order": "antiferromagnetic", "kind_of_order_is_decided_in_this_method": false}, "notes_on_the_results": {"notes": ["Within 1.5 eV of the Fermi level the density of states, per eV and atom and averaged over about 0.1 eV, is highest (1.05) at +1.45 eV. Within 1.5 eV of the Fermi level it is lowest (0.28) at +1.05 eV.", "The remaining notes are on the crystal's structure and ground state.", "The crystal lies 16 meV per atom above another structure of this formula, one built by analogy with a form of Zr₂Cu₂In, in space group P4_2/mnm.", "The magnetic order is undecided, since the lowest states are too close to rank with confidence. DFT often gives a metal weak moments that the real one lacks, so this one's may not be real.", "In its magnetic order, a distortion strains the crystal by up to 0.2%, which is averaged out in the structure that is given."]}, "run_times": {"this_property": ["Our DFT code, r²SCAN single point with density of states (10 atoms, 275 k-points, 1,620-point k-mesh for the density of states, spin-polarised): 3.4 min on 16 vCPUs (Intel Xeon)."]}}